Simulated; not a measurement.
{"formula": "Gd3ScO", "space_group": "Pm-3m", "property": "surface energy and work function", "of": {"face": "(1 1 0)", "termination": "half a plane of GdScO, with 2 Gd at 1.73 Å beneath it as cut"}, "method": {"name": "r²SCAN on a slab", "program": "dft", "known_error": "In our r²SCAN tests on four faces of Fe and Ni, work functions were 0.25 to 1.0 eV too low, and Fe's mean surface energy matched measurement; other magnets' are untested."}, "notes": ["The slab was started in the crystal's magnetic order, and no other was tried at the face.", "The surface stress is rough: in our test on one face of a metal, it went from 0.8 to 1.9 N/m with the mesh and the thickness.", "The moments are sizes, for each element's outermost atoms, however deep those lie. Each is within a sphere whose radius is about 0.4 of its atom's shortest bond, so a change in that bond at the face changes the value by that alone.", "The cut leaves half of one plane on each side, and a face that ends in a whole plane can have very different values.", "The slab is bare and stoichiometric. A learned potential (PET-OMat, with Tb for Gd) chose its cut and starting positions, from which r²SCAN relaxed it. A reconstruction may have been missed, and no other thickness was tried.", "The remaining notes are on the crystal's structure and ground state.", "r²SCAN can give a metal moments that are too large, or that the real one lacks, and can choose the wrong order."], "caution": "Some of these results are doubtful; see the notes after them.", "structure": {"cell": {"a": 4.921}, "sites": [["Gd", "3c", 0, 0.5, 0.5], ["Sc", "1a", 0, 0, 0], ["O", "1b", 0.5, 0.5, 0.5]], "relaxed_in": "r²SCAN", "starting_structure": "a calculated one from the Alexandria database", "slab": {"atoms": 30, "thickness_A": 10.4, "surface_cell": {"a": 6.94, "b": 9.9, "gamma": 90.0}}}, "values": {"surface_energy_J_per_m2": 1.14, "work_function_eV": 3.09, "tensile_surface_stress_averaged_over_directions_N_per_m": 0.2, "outer_atoms_move_out_from_slab_middle_A": {"Sc": -0.18, "Gd": 0.04, "O": -1.33}, "moment_within_spheres_of_topmost_atoms_μB": {"Sc": 0.53, "Gd": 7.0}, "their_moment_within_spheres_in_the_crystal_μB": {"Sc": 0.58, "Gd": 7.12}}, "ground_state": {"method": "r²SCAN", "program": "dft", "energy_above_hull_meV_per_atom": 116, "magnetic_order": "antiferromagnetic"}, "notes_on_the_results": {"notes": ["Relaxing forms new Sc–O bonds of 2.25 Å.", "It moves O atoms by up to 1.6 Å, so the values are of a face that has rearranged, and may no longer end as it was cut.", "The cut breaks 17.5 Gd–Gd (3.44 to 3.53 Å), 17.5 Gd–Sc (3.44 to 3.53 Å) and 8.7 Gd–O (2.45 to 2.48 Å) bonds per nm², for the two new faces together.", "Another cut of this face gives 1.24 J/m², as the mean of its two sides.", "Another cut of this face gives 1.2 J/m².", "The remaining notes are on the crystal's structure and ground state.", "In its magnetic order, a distortion strains the crystal by up to 0.6% and shifts atoms by up to 0.06 Å, which is averaged out in the structure that is given."]}, "run_times": {"this_property": ["The learned potential PET-OMat, first guess at the structure, which DFT may not use (10 atoms): 6 s on 4 vCPUs (AMD EPYC).", "The learned potential PET-OMat, screening and relaxations of candidate slabs, 3 runs (at most 96 atoms): from 60 s (1 face) to 3.4 min (7 faces) on 16 vCPUs, summing to 5.8 min.", "r²SCAN relaxation in a fixed cell, 6 runs (spin-polarised, cell with vacuum): from 3.0 min (30 atoms, 24 k-points, 4 steps) to 14 min (40 atoms, 18 k-points, 7 steps) on 16 vCPUs (AMD EPYC), summing to 43 min.", "r²SCAN single point, 9 runs (spin-polarised): from 44 s (10 atoms, 1,008 k-points) to 9.4 min (40 atoms, 40 k-points, cell with vacuum) on 16 vCPUs (AMD EPYC), summing to 49 min.", "Together these used 26 vCPU-hours.", "These runs were for 6 cuts of its faces together."]}}